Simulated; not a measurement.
{"fragment": "H", "formula": "H", "covered_by": "(CH3)3CN*, 5 in the cell, or 2.9 a nm²", "face": "Mo(110)", "about": "Part of a network of reactions for the thermal atomic layer deposition of Mo on itself. The slab was cut from the crystal at rev-vdW-DF2's lattice (a = 3.149 Å), and is 6.7 Å thick, with its lowest 50% of atoms held. In rev-vdW-DF2's tests of this slab with Cl, CO and an adatom, a finer k-mesh than the energies' moved an energy of adsorption by up to 0.03 eV (1.5%), a wider cell (where the site was the same) by 0.02 eV (0.8%), and more held layers by 0.02 eV (0.9%), where the percentages are of those energies' mean size. ", "method": "Plane-wave PAW DFT in our DFT code. rev-vdW-DF2 made the structures and vibrations, from starts that learned potentials proposed, and r²SCAN+rVV10, optB88-vdW and RPBE are single points on those structures. optB88-vdW is close kin to rev-vdW-DF2, so their agreement shows little. RPBE has no dispersion, so it binds large fragments too weakly, to the slab and to each other. A star marks what is adsorbed. Energies are electronic, with no zero-point energy unless they say so. PET-MAD ran with D3 dispersion. The slab is Mo100, with its lowest 50 atoms held, in a cell of 1.75 nm² by 25 Å, with a dipole correction. Its k-mesh is 2×2 shifted for structures and 3×3 for energies, which are extrapolated from a Gaussian smearing of 0.2 eV. Each energy had a search for lower electronic states. rev-vdW-DF2's also tested for a magnet, and the other methods have spin only where it found one. In a bond or a structure the slab's atoms are marked (s) and the layer's (l), and z is from the slab's highest atom under the layer alone. Atoms count as bonded within 1.22 times the sum of their covalent radii plus 0.1 Å, and hollows of different stacking aren't told apart. Wavenumbers are with the slab held still, so by the reduced mass the stretch of a bond to one of its atoms is too low, by up to about half where that atom is much the lighter. The layer is held still too, so the stretch of a heavy atom's bond to one of its light atoms can be several times too low. The layer's copies are spectators, and whatever the equation names is added to them. Every structure has that same count, which stay whole on the slab but are arranged anew, and its energy is taken against the layer alone, as its own search arranged it, which needn't be the lowest way. What is added can squeeze the spectators into the rest of a small cell, which can cost more than on a wide face at this coverage. Only a metal atom that is added, bare or in a complex, may bond to spectators, and not if one of its ligands is their like. Any other bond to one counts as another species, and so as another step. Whether such a layer would form, or last at a process's temperature, isn't tested here.", "the_layer_alone_in_rev-vdW-DF2": {"copies_by_their_bonds": {"N to 3 Mo": 5}}, "known_errors": ["Against 9 binding energies of H, O and small molecules on Ru, Rh and Ir, derived from measurements, the mean absolute error was 0.33 eV (29% of the mean size) in rev-vdW-DF2, 0.49 (43%) in r²SCAN+rVV10, 0.33 (29%) in optB88-vdW and 0.29 (25%) in RPBE. In rev-vdW-DF2, all of them were too strong. RPBE's error is mostly that of NH₃ and two alkanes, which it binds too weakly or not at all. In rev-vdW-DF2, 7 differences between them of over 0.2 eV (0.61 on average) were 25% off, and 100% had the right sign. So rev-vdW-DF2 missed our pass mark (0.2 eV and 25%, with differences under 50% off and 85% right in sign). Trends between faces are barely tested. No measured case had a halogen, a precursor or a large ligand, or was on Mo or a compound.", "That check is of clean faces. Among spectators only two values were checked, water's binding among O on Ru and CO's barrier to burning among O on Rh (with 0.44 of a layer, against the measured 0.5), and the mean absolute error was 0.18 eV (20% of the mean size) in rev-vdW-DF2, 0.33 (37%) in r²SCAN+rVV10, 0.18 (21%) in optB88-vdW and 0.27 (30%) in RPBE. These are too few for a pass.", "A lower arrangement may exist. A fragment that is no step's reactant has seldom had such a start.", "Of 161 random states and tops on covered faces, a search twice as long from another seed found one lower by over 0.1 eV for 29 (18%), by 1.12 eV at most, and only a higher one for 25. It found one for 1 of the 2 that had none.", "In 14 random cases with no spin in the narrower cells, VASP's r²SCAN+rVV10 gave the saddles' heights over their two ends within 0.008 eV of this program's on average (1.0% of their mean size), and 0.04 eV at worst."], "search": "The learned potential PET-MAD relaxed 56 starts, and then 32 changes to the lowest. Another learned potential relaxed the lowest again. DFT relaxed 4 of the proposed structures.", "reaction": "0.5 H2(g) → H*", "its_energy_eV": {"covered": {"rev-vdW-DF2": -0.77, "r²SCAN+rVV10": -0.88, "optB88-vdW": -0.73, "RPBE": -0.6, "range": "0.28 eV, 38% of their mean size (0.15 eV without RPBE)", "signs": "agree"}, "clean": {"rev-vdW-DF2": -0.7, "r²SCAN+rVV10": -0.81, "optB88-vdW": -0.67, "RPBE": -0.58}}, "rise_from_the_clean_face_eV": {"rev-vdW-DF2": -0.06, "r²SCAN+rVV10": -0.07, "optB88-vdW": -0.06, "RPBE": -0.02, "range": "0.05 eV, of values near zero (0.01 eV without RPBE)", "signs": "too near zero to tell"}, "in_rev-vdW-DF2": {"bonded": "H to 3 Mo", "bonded_on_the_clean_face": "H to 3 Mo", "bonds_to_the_slab_Å": {"H1–Mo(s)": [1.93, 2.03, 2.03]}, "bader_charge_e": -0.46, "work_function_eV": {"the_layer_alone": 3.5, "with_it": 3.5}, "wavenumbers_cm-1": "784 790 1198", "to_the_nearest_spectators_Å": ["H1–H(l) 2.56", "H1–H(l) 3.22", "H1–H(l) 3.28"], "structure_Å": "H1 0.00 0.00 1.00; Mo(s) -1.45 -0.93 -0.08; Mo(s) 0.31 1.68 -0.10; Mo(s) 1.30 -0.91 -0.11; H(l) -1.42 1.17 2.77; H(l) 1.10 -2.54 2.63; H(l) 2.61 -0.50 2.91"}, "notes": ["Some of the clean face's values are from a cell of another width."], "run_times": ["a search for a fragment's layers with the learned potential PET-MAD (226 atoms): 4,236 s on 16 vCPUs (AMD EPYC).", "anneals by molecular dynamics, and relaxations with a learned potential, and not DFT (170 atoms): 142 s on one shared H100.", "relaxations with a learned potential, and not DFT, 2 runs (170 to 171 atoms): 2 to 3 s each on one shared H100.", "rev-vdW-DF2 relaxation of a slab in our DFT code, 8 runs (170 to 171 atoms): 277 to 1,171 s each on 16 vCPUs (AMD EPYC, Intel Xeon).", "a run of our DFT code that needed more memory, 2 runs (170 to 171 atoms): 297 to 803 s each on 16 vCPUs (AMD EPYC).", "rev-vdW-DF2 single point on a slab in our DFT code, with a search for lower electronic states, 2 runs (170 to 171 atoms): 303 to 336 s each on 32 vCPUs (AMD EPYC, Intel Xeon).", "a search for a fragment's poses with the learned potential PET-MAD (101 atoms): 42 s on 16 vCPUs (AMD EPYC).", "a search for a fragment's poses among spectators with the learned potential PET-MAD (171 atoms): 426 s on 16 vCPUs (Intel Xeon).", "r²SCAN+rVV10 single point on a slab in our DFT code, with a search for lower electronic states, 2 runs (170 to 171 atoms): 305 to 345 s each on 16 vCPUs (AMD EPYC).", "optB88-vdW single point on a slab in our DFT code, with a search for lower electronic states, 2 runs (170 to 171 atoms): 108 to 177 s each on 16 vCPUs (AMD EPYC, Intel Xeon).", "RPBE single point on a slab in our DFT code, with a search for lower electronic states, 2 runs (170 to 171 atoms): 95 to 99 s each on 16 vCPUs (AMD EPYC).", "rev-vdW-DF2 single point on a slab in our DFT code, with a search for lower electronic states (170 atoms): 82 s on 16 vCPUs (AMD EPYC).", "rev-vdW-DF2 force constants of an adsorbate by finite differences in our DFT code (171 atoms): 192 s on 16 vCPUs (AMD EPYC)."]}